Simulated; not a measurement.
{"formula": "Sr2Zn5Ga3", "space_group": "P-4m2", "property": "optical response and colour of a metal", "method": {"name": "r²SCAN", "program": "dft", "known_error": "In our tests on 21 metals, its reflectance near 633 nm missed the measured one by 4 percentage points in the median, but by 19 to 28 in copper, TiN and AuAl₂, and in an earlier test by 38 in VN."}, "notes": ["The spectrum is that of independent particles, without local fields or spin–orbit coupling. The free electrons' damping isn't calculated, but taken as 0.1 eV. The transitions between bands are smeared by 0.1 eV, and their lifetimes, which would smooth peaks and dips, are left out.", "A reflectance is a flat surface's at normal incidence, and the colour is that of its mirror reflection in daylight. They and ε are means over polarisations. The film is free-standing and has that mean ε, and the sunlight is AM1.5G. The sphere is far smaller than the wavelength, and a value for a range is a mean over photon energy.", "The lowest plasmon is taken as the first energy at which ε₁ rises through zero with an ε₂ under 2, or under 5 if that zero is sharp. The strongest peak of energy loss can lie far higher. Over 8 eV ε₁ often grazes zero, so the plasmon can be many eV wide, and another zero could have counted. Its energy hasn't been tested against measurement."], "values": {"unscreened_plasma_energy_of_free_electrons_eV": 5.48, "least_unscreened_plasma_energy_over_polarisations_eV": 4.76, "polarisation_of_plasmon_and_onset": "across c", "lowest_plasmon_eV": 11.95, "interband_onset_eV": null, "reflectance_percent": {"450 nm": 58, "550 nm": 58, "633 nm": 66, "650 nm": 65}, "permittivity_at_633_nm": {"ε1": -5.3, "ε2": 25}, "interband_ε2": {"0.5 eV": 72, "0.75 eV": 42, "1 eV": 28, "1.25 eV": 17, "1.5 eV": 14, "2 eV": 24, "3 eV": 12, "5 eV": 5.0}, "plasmonic_quality_−ε1/ε2_at_633_nm": 0.21, "colour_CIELAB": {"L*": 82, "a*": 6, "b*": 3, "C*": 7}, "sunlight_absorbed_by_an_opaque_piece_percent": 34, "daylight_through_a_10_nm_film_percent": 24, "width_of_hyperbolic_range_eV": 0.0, "absorption_of_a_small_sphere_in_water_um2_per_um3": {"400 to 700 nm": 17, "700 to 1350 nm": 5.5}, "mean_interband_ε2_from_800_to_2500_nm": 32}, "structure": {"cell": {"a": 4.35, "c": 10.655}, "sites": [["Sr", "2g", 0, 0.5, 0.2489], ["Zn", "1a", 0, 0, 0], ["Zn", "1b", 0.5, 0.5, 0], ["Zn", "1c", 0.5, 0.5, 0.5], ["Zn", "2g", 0, 0.5, 0.8752], ["Ga", "1d", 0, 0, 0.5], ["Ga", "2g", 0, 0.5, 0.636]], "relaxed_in": "r²SCAN", "starting_structure": "a calculated one from the Alexandria database"}, "ground_state": {"method": "r²SCAN", "program": "dft", "energy_above_hull_meV_per_atom": 45, "magnetic_order": "none"}, "notes_on_the_results": {"notes": ["The free electrons' plasma energy is 5.48 eV (5.8 across c and 4.8 along c). The plasmon is given for light polarised across c, where the crystal conducts best. That polarisation's ε₁ first rises through zero at 1.47 eV, but with an ε₂ of 13 that is too damped to count as a plasmon. The lowest zero that is sharp, or has little loss, is the plasmon at 11.95 eV.", "Up to 8 eV, the mean ε₂ of the transitions between bands has a local peak of 25 at 1.9 eV. For light polarised across c, the ε₂ of the transitions between bands is already over 1 at 0.3 eV, the lowest energy that is looked at, so no onset is given. A clear window, in which it stays under 1 just above the plasmon, is looked for only where the plasmon lies under 5 eV.", "At 633 nm, depending on the polarisation, it reflects 63% across c and 71% along c, a contrast of 7 points by the unrounded values.", "Between 0.5 and 5 eV, a small sphere of it in water absorbs with its most prominent peak at 2.22 eV, where its cross-section for each volume is 20 μm² per μm³ and ε is −2.9 + 5.8i for the polarisation that absorbs most. By 5 eV that cross-section has risen further, to 103. The sphere's plasmon needs ε₁ near −3.5 and a small ε₂.", "From 2.33 eV to 2.87 eV, ε₁ is negative for one polarisation and positive for another, and that is the widest of several such stretches. But to count as hyperbolic it has to be larger in size than ε₂ in both, and no such range is 0.05 eV wide. Within that stretch it comes nearest at 2.48 eV, where ε is −9.0 + 17i across c and 3.0 + 9.3i along c."]}, "run_times": {"this_property": ["r²SCAN single point with independent-particle optics (10 atoms, 294 k-points, 147-point k-mesh for the optics, 131 bands, k·p interpolation between the k-points): 96 s on 4 vCPUs (AMD EPYC)."]}}